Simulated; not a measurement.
{"formula": "C26H24N2O6", "space_group": "P-1", "property": "Bader charges", "method": {"name": "r²SCAN+rVV10, with Bader's analysis of the density", "program": "our DFT code", "known_error": "In our tests on over 100 crystals, our DFT code's and VASP's mean charges of an element differed by 0.01 e in the median, and by about 0.3 e at most, in perchlorates, where our DFT code's match a calculation with all the electrons."}, "notes": ["Sites are numbered by element in the order of the structure's list, and are given only where an element's atoms differ by 0.05 e or more.", "A Bader charge is not an oxidation state: in a salt it's usually smaller, and in an alloy it also counts how the atoms share the space.", "Our own script averages the atoms' charges, and gives any maximum of the density on a bond between two like atoms of a non-metal or metalloid to those atoms."], "caution": "The crystal's structure or ground state is in some doubt; see the notes after the results.", "structure": {"cell": {"a": 7.774, "b": 8.251, "c": 9.692, "alpha": 94, "beta": 110.21, "gamma": 113.14}, "sites": [["C", "2i", 0.0099, 0.2512, 0.4568], ["C", "2i", 0.0293, 0.3434, 0.9838], ["C", "2i", 0.079, 0.2659, 0.6149], ["C", "2i", 0.1122, 0.3887, 0.4], ["C", "2i", 0.1666, 0.6699, 0.0537], ["C", "2i", 0.1964, 0.5154, 0.0386], ["C", "2i", 0.2261, 0.9348, 0.7892], ["C", "2i", 0.2463, 0.4171, 0.7143], ["C", "2i", 0.2876, 0.5451, 0.5004], ["C", "2i", 0.3517, 0.5587, 0.6585], ["C", "2i", 0.3705, 0.1536, 0.2925], ["C", "2i", 0.402, 0.6877, 0.4492], ["C", "2i", 0.4271, 0.1655, 0.4473], ["H", "2i", -0.0024, 0.155, 0.6564], ["H", "2i", 0.0625, 0.3809, 0.2796], ["H", "2i", 0.1029, 0.9236, 0.8239], ["H", "2i", 0.1961, 0.2139, 0.0112], ["H", "2i", 0.2392, 0.0408, 0.2048], ["H", "2i", 0.2961, 0.8035, 0.0942], ["H", "2i", 0.2842, 0.8387, 0.831], ["H", "2i", 0.2989, 0.4302, 0.835], ["H", "2i", 0.3496, 0.5283, 0.0678], ["H", "2i", 0.3483, 0.0727, 0.8352], ["H", "2i", 0.3349, 0.0561, 0.4843], ["H", "2i", 0.354, 0.6786, 0.3288], ["O", "2i", 0.048, 0.1879, 0.9635], ["O", "2i", 0.1574, 0.9047, 0.6282], ["O", "2i", 0.4323, 0.2692, 0.0962], ["N", "2i", 0.4806, 0.286, 0.2417]], "relaxed_in": "r²SCAN+rVV10", "starting_structure": "a measured one from the Crystallography Open Database"}, "values": {"mean_charges_e": {"C": 0.17, "H": 0.13, "O": -1.02, "N": -0.71}, "charges_of_unlike_sites_e": {"C1": 0.54, "C2": 0.54, "C3": 0.0, "C4": -0.01, "C5": -0.04, "C6": -0.05, "C7": 0.43, "C8": 0.01, "C9": 0.02, "C10": 0.37, "C11": 0.42, "C12": -0.02, "C13": 0.0, "H1": 0.08, "H2": 0.08, "H3": 0.06, "H4": 0.64, "H5": 0.16, "H6": 0.04, "H7": 0.06, "H8": 0.11, "H9": 0.07, "H10": 0.06, "H11": 0.1, "H12": 0.09, "O1": -1.23, "O2": -1.16, "O3": -0.66}, "mean_basin_volumes_Å3": {"C": 10.3, "H": 5.8, "O": 15.3, "N": 9.8}}, "ground_state": {"method": "r²SCAN+rVV10", "program": "our DFT code", "energy_above_hull_meV_per_atom": 260, "magnetic_order": "none"}, "notes_on_the_results": {"notes": ["The remaining notes are on the crystal's structure and ground state.", "Its volume ends 5% smaller than in the measured structure from which it began. The calculation leaves out thermal and zero-point expansion.", "In our tests on crystals of molecules, so narrow a gap in r²SCAN+rVV10 was typically 25 to 40% narrower than HSE06's, which may itself be too narrow."]}, "run_times": {"this_property": ["Our DFT code, r²SCAN+rVV10 single point with Bader charges (58 atoms, 80 k-points): 65 s on 16 vCPUs (Intel Xeon)."]}}